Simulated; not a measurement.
{"reaction": "[In(H₂O)₆]³⁺ + C₃H₃N₂⁻ ⇌ [In(C₃H₄N₂)(OH)(H₂O)₄]²⁺ + H₂O", "what": "Binding of C₃H₃N₂⁻, to give In(III) with 1 × pyrazole, at a net charge of +2", "ligand": {"name": "pyrazole", "as_a_neutral_molecule": "C₃H₄N₂", "SMILES_without_its_movable_protons,_and_with_its_donors_numbered": "c1cc[n-:1][n:2]1"}, "about": "An equilibrium in water at 25 °C and infinite dilution, of the sort that decides what wet etches, cleans and polishes dissolve and keep in solution. A complex here has one central atom, and is given in its lowest form found, with whatever number of bound waters that has. Ions and ligands are crossed to fill series, so many of these species would really precipitate, polymerise or react further, or form too slowly to be seen, and none of that is considered.", "series": ["Binding of C₃H₃N₂⁻, to give M(III) with 1 × pyrazole, at a net charge of +2", "Binding of L, with a charge of −1, to give In(III) with 1 × L, at a net charge of +2", "Binding of C₃H₃N₂⁻, to give In(III) with n × pyrazole, at a net charge of +3 − n"], "method": {"solvent": "There are two models of the water, both inside a continuum. The fuller one gives each solute 12 explicit outer waters, beyond any that are bound to its centre. The other has no outer waters. The continuum has no hydrogen bonds, and hydrates small or highly charged ions too weakly, so without outer waters a reaction that neutralises charge is often too favourable by many powers of ten.", "structures": "The learned potential OrbMol-v2, with a cheap continuum and corrections from DFT, searched the number of bound waters, the donors, the protons' places, the shape and the conformation. The lowest forms were then relaxed in B3LYP-D4 by PySCF, in C-PCM water with SMD's radii, with def2-SVP on H to F, def2-TZVP on heavier atoms (less the main groups' f functions), and diffuse functions on N, chalcogens and halogens. They were ranked by their free energy in ωB97M-V, the main method, less 8 kJ/mol for each bound water, which is our estimate of its gain from outer waters. The lowest was given outer waters, as were any close second and any likely form with one or two more bound waters, which may last only among outer ones. The lowest of those was then taken, by that method and the potential's vibrations, or by DFT's own where those were in doubt. It's used in every method. The model with no outer waters uses the form from which that cluster was begun, which needn't be its own lowest. Except under its clusters, a species is described below as it is with no outer waters.", "outer_waters": "The learned potential searched about 250 arrangements of the outer waters on that form, and B3LYP-D4 relaxed the whole of the likeliest cluster in which the solute keeps its protons and ligands. Its vibrations are from one-sided differences of DFT's forces, less the potential's estimate of their anharmonic error. A solute X has the chemical potential of X(H₂O)₁₂, less that of (H₂O)₁₂ at a twelfth of the liquid's concentration. One minimum so stands for the liquid's many arrangements. Bound waters may come off as it relaxes, which leaves more than 12 outer ones, and those further ones are subtracted at water's own chemical potential. The solute's conformation isn't searched again among the waters, so it may keep an inner hydrogen bond that they would really open. A free ligand, or an ion with only water's ligands, usually has the mean of two or three independent searches. Any CCSD(T) value with outer waters is ωB97M-V's, plus what CCSD(T) changes in the reaction without them, in which each proton is for this counted as H₃O⁺ less H₂O. There is none if a species has another form among the waters.", "free_energies": "All methods share the terms for nuclear motion: a rigid rotor with B3LYP-D4's unscaled harmonic vibrations, from differences of its forces, with Grimme's free-rotor entropy for modes under about 100 cm⁻¹. Small imaginary wavenumbers, which waters' nearly free turns often give, count as real. The terms include the spin's multiplicity and the symmetry number, which for a complex and its clusters is that of its donors on the nearest ideal polyhedron, halved if it's chiral and its ligand isn't. A linear complex has the whole molecule's, if that is larger. Other forms, conformers and orbital degeneracy aren't counted. Solutes are at 1 mol/L, and water is the pure liquid.", "energies": "Final energies are single points by PySCF, in the def2-TZVPD basis with density fitting, in SMD's continuum of water at 25 °C, with SMD18's radii for Br and I and at least 2 Å for each metal. Elements past Kr have def2's scalar-relativistic core potentials, and there is no other relativity, no spin–orbit coupling and no counterpoise correction. The second continuum is C-PCM, with 1.2 times the van der Waals radii (1.32 Å for H, and at least 2.4 Å for metals) and no surface tensions. The values in a vacuum are on the same structures. There most ions with two or more negative charges don't bind their last electrons, which only the basis holds in. CCSD(T) is a composite estimate of its basis limit in a vacuum, with ωB97M-V's solvation energy added: Hartree–Fock in quadruple zeta, MP2's correlation extrapolated from triple and quadruple zeta (both by PySCF), and Psi4's DLPNO-CCSD(T) less its local MP2 in triple zeta, with its normal cut-offs, but for a tight one on pairs and looser ones on triples. The bases are jun-cc-pV(n+d)Z for H, B to F and Al to Cl, cc-pwCVnZ for the d block, and aug-cc-pwCVnZ less its highest diffuse shell for the heavier p block, with core potentials from Cu on. The d block's outer cores and the heavier p block's d shells are correlated, and other cores are frozen. On 14 small reactions of ours, the local approximation was 0.014 eV (0.6% of their mean size) from canonical CCSD(T) on average, and at most 0.04 eV (3%), and bound every complex a little too weakly.", "water": "With outer waters, a water molecule's chemical potential is the step from (H₂O)₁₂ to (H₂O)₁₃, by the means of about 16 searches of each. Without them, it's that of one molecule in the continuum, at 55.34 mol/L.", "properties": "Charges, spins and Wiberg's bond orders are of ωB97M-V's orbitals in SMD, in intrinsic atomic orbitals that are built on the free atoms' Hartree–Fock orbitals. The frontier levels are that calculation's too, where the lowest empty one is often a diffuse state, and the dipole is about the centre of mass.", "tests": "Of 464 species that were searched again with twice the starts, 13 came out over 14 kJ/mol lower with outer waters, which is 2.5 powers of ten in a constant, and 13 as much higher. The largest fall was 25 kJ/mol. Of 925 searches of outer waters on ions that had several, 1 ended over 25 kJ/mol above their middle one, or the lower of two. Such a stray is left out, but wouldn't be noticed in a complex with a ligand, which nearly always has only one. In 189 reactions with no outer waters, ωB97M-V/def2-QZVPPD was 2.9 kJ/mol from the main method on average (4.2% of their free energies' mean size). In 189 reactions with no outer waters, ωB97M-V by Psi4 was 0.9 kJ/mol from the main method on average (1.3% of their free energies' mean size).", "runs": "The runs below include those on rival forms, whose warnings needn't apply to the forms that are used."}, "doubts": ["Some of these results are doubtful; see the notes after them."], "results": [{"model": "with 12 outer waters", "equation": "[In(H₂O)₆]³⁺ + C₃H₃N₂⁻ ⇌ [In(C₃H₄N₂)(OH)(H₂O)₄]²⁺ + H₂O", "known_error": "Against 553 binding constants that were measured, or follow from measured constants, ωB97M-V's values with 12 outer waters were 2.5 powers of ten off on average (50% of their mean size), with a mean error of +1.8. The other methods' average misses were: PBE0-D3(BJ) 3.3, r²SCAN-D4 2.9, CCSD(T) 2.5 (on 131). Between like-charged cases that differ only in the ion or the ligand, the 2741 changes were off by 67% of their measured mean size, and 92% of the 1754 of a power of ten or more had the right sign. Within one oxidation state, the 2708 changes were off by 67% of their measured mean size, and 92% of the 1736 of a power of ten or more had the right sign. The check of ωB97M-V, whose marks were 2 powers of ten, 50% and 85%, was missed. For the 270 with a ligand that we class, like this one, as binding by one donor, the mean error was +0.3, with a standard deviation of 1.9. For the 51 with this case's charges, the mean error was +0.3, with a standard deviation of 2.1. For the 17 with this ion, the mean error was +0.4, with a standard deviation of 2.4. Too few have this ligand to give an error for those.", "scatter": "Independent searches of one solute's outer waters scatter by about 6 kJ/mol, which here is a standard deviation of about 1.4 in the value.", "log₁₀ K of binding": {"ωB97M-V": 14.4, "PBE0-D3(BJ)": 12.9, "r²SCAN-D4": 12.1, "CCSD(T)": 14.5}, "agreement": "The 4 methods agree in sign, and span 2.4, or 17% of ωB97M-V's value. They share the structures and the model of the water, whose errors aren't in that spread."}, {"model": "with no outer waters", "equation": "[In(H₂O)₆]³⁺ + C₃H₃N₂⁻ ⇌ [In(C₃H₄N₂)(OH)(H₂O)₄]²⁺ + H₂O", "known_error": "Against 553 binding constants that were measured, or follow from measured constants, ωB97M-V's values with no outer waters were 9.3 powers of ten off on average (185% of their mean size), with a mean error of +9.3. The other methods' average misses were: PBE0-D3(BJ) 10.0, r²SCAN-D4 10.1, LC-ωPBE-D3(BJ) 10.4, CCSD(T) 9.1 (on 188). Between like-charged cases that differ only in the ion or the ligand, the 2741 changes were off by 121% of their measured mean size, and 93% of the 1754 of a power of ten or more had the right sign. Within one oxidation state, the 2708 changes were off by 120% of their measured mean size, and 93% of the 1736 of a power of ten or more had the right sign. The check of ωB97M-V, whose marks were 2 powers of ten, 50% and 85%, was missed. For the 270 with a ligand that we class, like this one, as binding by one donor, the mean error was +6.9, with a standard deviation of 5.1. For the 51 with this case's charges, the mean error was +10.5, with a standard deviation of 5.4. For the 17 with this ion, the mean error was +11.2, with a standard deviation of 5.1. Too few have this ligand to give an error for those.", "log₁₀ K of binding": {"ωB97M-V": 24.0, "PBE0-D3(BJ)": 25.0, "r²SCAN-D4": 24.5, "LC-ωPBE-D3(BJ)": 25.9, "CCSD(T)": 24.1}, "agreement": "The 5 methods agree in sign, and span 1.9, or 8% of ωB97M-V's value. They share the structures and the model of the water, whose errors aren't in that spread.", "in_another_continuum": {"ωB97M-V in C-PCM": 33.1}}], "free_energy's_parts_kJ_per_mol": {"ωB97M-V energy in a vacuum": -1471.7, "ωB97M-V SMD solvation": 1324.2, "B3LYP-D4 nuclear motion, with spin and symmetry": 10.7, "total with no outer waters": -136.7, "ωB97M-V change to the model with outer waters": 54.3, "total with 12 outer waters": -82.4}, "species": [{"species": "[In(H₂O)₆]³⁺", "spin": "singlet", "coordination_number": 6, "shape": "octahedral", "bonds_to_the_centre": [{"donor": "H₂O", "B3LYP-D4_lengths_Å": [2.191, 2.192, 2.193, 2.193, 2.197, 2.199], "ωB97M-V_bond_orders": [0.33, 0.33, 0.33, 0.33, 0.33, 0.33]}], "ωB97M-V_charges_e": {"In": 1.79, "H₂O, on average": 0.2}, "most_positive_proton": {"on": "O", "ωB97M-V_charge_e": 0.451, "B3LYP-D4_bond_length_Å": 0.974}, "ωB97M-V_levels_eV": {"highest filled": -13.05, "lowest empty": -0.287}, "ωB97M-V_dipole_D": 6.04, "ωB97M-V_SMD_solvation_energy_kJ_per_mol": -1974.4, "CCSD_T1_diagnostic": 0.0109, "B3LYP-D4_zero_point_energy_kJ_per_mol": 389.9, "symmetry_number": 24, "searched": {"relaxations by the learned potential": 264, "constitutions ranked by DFT": 9, "forms that DFT began to relax": 6}, "other_forms": [{"form": "[In(H₂O)₇]³⁺", "spin": "singlet", "shape": "capped trigonal prismatic", "donors": {"H₂O": 7}, "free_energy_above_it_with_no_outer_waters_kJ_per_mol": {"ωB97M-V": 15.3, "PBE0-D3(BJ)": 21.7, "r²SCAN-D4": 11.4, "LC-ωPBE-D3(BJ)": 23.9}}, {"form": "[In(H₂O)₈]³⁺", "spin": "singlet", "shape": "square antiprismatic", "donors": {"H₂O": 8}, "free_energy_above_it_with_no_outer_waters_kJ_per_mol": {"ωB97M-V": 23.5, "PBE0-D3(BJ)": 35.5, "r²SCAN-D4": 18.6, "LC-ωPBE-D3(BJ)": 40.1}}], "forms_compared_with_outer_waters": {"about": "Each is from its own search, and as DFT left it. Their free energies are by ωB97M-V and the learned potential's vibrations, and are unsure by about 10 kJ/mol. ", "forms": [{"form": "[In(H₂O)₆]³⁺", "spin": "singlet", "shape": "octahedral", "donors": {"H₂O": 6}, "free_energy_kJ_per_mol": 0}, {"form": "[In(H₂O)₈]³⁺", "spin": "singlet", "shape": "dodecahedral", "donors": {"H₂O": 8}}]}, "its_clusters_with_outer_waters": [{"hydrogen_bonds_given_to_the_outer_waters": 12, "hydrogen_bonds_taken_from_them": 3, "ωB97M-V_charge_on_them_e": 0.91, "B3LYP-D4_bonds_to_the_centre_Å": {"H₂O": [2.196, 2.199, 2.2, 2.203, 2.204, 2.215]}, "ωB97M-V_chemical_potential_less_that_with_no_outer_waters_kJ_per_mol": -68.6}, {"hydrogen_bonds_given_to_the_outer_waters": 12, "hydrogen_bonds_taken_from_them": 2, "ωB97M-V_charge_on_them_e": 0.98, "B3LYP-D4_bonds_to_the_centre_Å": {"H₂O": [2.168, 2.185, 2.198, 2.198, 2.219, 2.233]}, "ωB97M-V_chemical_potential_less_that_with_no_outer_waters_kJ_per_mol": -74.7}]}, {"species": "C₃H₃N₂⁻", "spin": "singlet", "ωB97M-V_most_negative_donor's_charge_e": -0.42, "ωB97M-V_levels_eV": {"highest filled": -8.296, "lowest empty": 1.529}, "ωB97M-V_dipole_D": 5.04, "ωB97M-V_SMD_solvation_energy_kJ_per_mol": -266.8, "CCSD_T1_diagnostic": 0.0121, "B3LYP-D4_zero_point_energy_kJ_per_mol": 150.2, "symmetry_number": 2, "searched": {"relaxations by the learned potential": 132, "constitutions ranked by DFT": 1, "forms that DFT began to relax": 1}, "its_clusters_with_outer_waters": [{"hydrogen_bonds_given_to_the_outer_waters": 0, "hydrogen_bonds_taken_from_them": 4, "ωB97M-V_charge_on_them_e": -0.35, "ωB97M-V_chemical_potential_less_that_with_no_outer_waters_kJ_per_mol": -16.6}, {"hydrogen_bonds_given_to_the_outer_waters": 0, "hydrogen_bonds_taken_from_them": 4, "ωB97M-V_charge_on_them_e": -0.35, "ωB97M-V_chemical_potential_less_that_with_no_outer_waters_kJ_per_mol": -19.3}, {"hydrogen_bonds_given_to_the_outer_waters": 0, "hydrogen_bonds_taken_from_them": 4, "ωB97M-V_charge_on_them_e": -0.35, "ωB97M-V_chemical_potential_less_that_with_no_outer_waters_kJ_per_mol": -20.1}]}, {"species": "[In(C₃H₄N₂)(OH)(H₂O)₄]²⁺", "spin": "singlet", "coordination_number": 6, "shape": "octahedral", "opposite_each_other": ["H₂O and H₂O", "H₂O and OH", "H₂O and ring N of C₃H₄N₂"], "bonds_to_the_centre": [{"donor": "ring N of C₃H₄N₂", "B3LYP-D4_lengths_Å": [2.209], "ωB97M-V_bond_orders": [0.4]}, {"donor": "OH", "B3LYP-D4_lengths_Å": [2.064], "ωB97M-V_bond_orders": [0.58]}, {"donor": "H₂O", "B3LYP-D4_lengths_Å": [2.237, 2.25, 2.263, 2.263], "ωB97M-V_bond_orders": [0.29, 0.29, 0.28, 0.28]}], "ωB97M-V_charges_e": {"In": 1.64, "C₃H₄N₂": 0.26, "H₂O, on average": 0.18, "OH": -0.61}, "the_ligands'_movable_protons_are_on": {"ring N": 1}, "most_positive_proton": {"on": "O", "ωB97M-V_charge_e": 0.444, "B3LYP-D4_bond_length_Å": 0.973}, "ωB97M-V_levels_eV": {"highest filled": -10.083, "lowest empty": 0.04}, "ωB97M-V_dipole_D": 9.29, "ωB97M-V_SMD_solvation_energy_kJ_per_mol": -886.2, "CCSD_T1_diagnostic": 0.0132, "B3LYP-D4_zero_point_energy_kJ_per_mol": 481.7, "symmetry_number": 1, "searched": {"relaxations by the learned potential": 528, "constitutions ranked by DFT": 38, "forms that DFT began to relax": 11}, "other_forms": [{"form": "[In(C₃H₄N₂)(OH)(H₂O)₅]²⁺", "spin": "singlet", "shape": "pentagonal bipyramidal", "donors": {"ring N of C₃H₄N₂": 1, "H₂O": 5, "OH": 1}, "the_ligands'_movable_protons_are_on": {"ring N": 1}, "free_energy_above_it_with_no_outer_waters_kJ_per_mol": {"ωB97M-V": 16.6, "PBE0-D3(BJ)": 21.6, "r²SCAN-D4": 14.5, "LC-ωPBE-D3(BJ)": 23.8}}], "B3LYP-D4_harmonic_wavenumbers_cm⁻¹": "26 36 48 53 60 77 93 95 108 111 117 122 131 136 146 153 202 216 287 312 329 362 455 463 468 479 511 607 609 618 629 641 646 696 767 786 902 922 943 958 1051 1068 1133 1204 1285 1399 1440 1524 1560 1568 1572 1577 1583 3265 3273 3283 3515 3723 3725 3728 3729 3799 3802 3802 3802 3803", "B3LYP-D4_atoms_Å": "In 0.000 0.000 0.000; C 3.833 1.200 1.527; C 4.134 -0.157 1.616; C 2.987 -0.818 1.148; N 2.056 0.083 0.802; N 2.584 1.298 1.037; H 4.409 2.089 1.775; H 5.059 -0.605 1.971; H 2.784 -1.881 1.045; O 0.716 -0.135 -2.142; O -0.859 -0.485 2.036; O 0.197 -2.225 -0.123; O -2.045 -0.342 -0.874; O -0.153 2.051 0.170; H -0.459 2.438 -0.664; H -2.422 -1.223 -0.700; H 0.033 -2.601 -1.006; H -0.473 0.041 2.758; H 1.497 0.414 -2.329; H -1.821 -0.354 2.100; H 2.020 2.128 0.836; H -2.713 0.298 -0.570; H -0.372 -2.719 0.492; H 0.048 0.121 -2.802", "forms_compared_with_outer_waters": {"about": "Each is from its own search, and as DFT left it. Their free energies are by ωB97M-V and the learned potential's vibrations, and are unsure by about 10 kJ/mol. ", "forms": [{"form": "[In(C₃H₄N₂)(OH)(H₂O)₄]²⁺", "spin": "singlet", "shape": "octahedral", "donors": {"ring N of C₃H₄N₂": 1, "H₂O": 4, "OH": 1}, "the_ligands'_movable_protons_are_on": {"ring N": 1}, "free_energy_kJ_per_mol": 0}, {"form": "[In(C₃H₄N₂)(OH)(H₂O)₅]²⁺", "spin": "singlet", "shape": "pentagonal bipyramidal", "donors": {"ring N of C₃H₄N₂": 1, "H₂O": 5, "OH": 1}, "the_ligands'_movable_protons_are_on": {"ring N": 1}, "free_energy_kJ_per_mol": 22}]}, "its_clusters_with_outer_waters": [{"hydrogen_bonds_given_to_the_outer_waters": 10, "hydrogen_bonds_taken_from_them": 2, "ωB97M-V_charge_on_them_e": 0.57, "B3LYP-D4_bonds_to_the_centre_Å": {"ring N of C₃H₄N₂": [2.235], "OH": [2.114], "H₂O": [2.221, 2.221, 2.228, 2.232]}, "ωB97M-V_chemical_potential_less_that_with_no_outer_waters_kJ_per_mol": -45.1}], "the_first_cluster's_B3LYP-D4_atoms_Å": "In 0.000 0.000 0.000; C 4.006 1.013 1.406; C 4.425 0.109 0.433; C 3.241 -0.337 -0.176; N 2.184 0.261 0.393; N 2.663 1.074 1.352; H 4.563 1.612 2.124; H 5.445 -0.185 0.198; H 3.098 -1.050 -0.985; O 0.388 0.234 -2.181; O -0.199 -0.613 2.126; O 0.359 -2.163 -0.419; O -2.142 -0.472 -0.351; O -0.525 2.035 0.228; H -0.112 2.518 -0.512; H -2.553 -1.340 -0.116; H -0.228 -2.482 -1.166; H -0.656 -0.010 2.775; H 0.549 1.195 -2.351; H -0.572 -1.523 2.211; H 2.006 1.663 1.911; H -2.756 0.274 -0.162; H 0.076 -2.694 0.363; H -0.397 -0.031 -2.746; O -0.740 -4.863 -4.143; H -1.088 -5.738 -3.911; H 0.218 -4.998 -4.228; O -0.939 -3.193 1.785; H -0.848 -3.986 2.332; H -1.765 -3.298 1.256; O -3.112 2.023 -0.218; H -2.138 2.165 0.001; H -3.631 2.539 0.416; O -3.555 1.418 -2.887; H -3.457 1.678 -1.941; H -4.483 1.156 -2.980; O 0.695 2.665 2.518; H 0.132 2.188 3.162; H 0.201 2.539 1.658; O -1.376 -2.932 -2.288; H -1.141 -3.627 -2.948; H -1.583 -2.112 -2.798; O -1.187 1.079 3.925; H -2.101 1.389 3.843; H -1.089 0.749 4.854; O -1.415 -0.635 -6.292; H -2.188 -0.998 -6.753; H -1.272 0.231 -6.705; O 0.775 2.934 -2.236; H 0.321 3.484 -2.893; H 1.696 3.240 -2.243; O -1.740 -0.528 -3.561; H -2.444 0.129 -3.332; H -1.658 -0.528 -4.544; O -2.923 -3.037 -0.066; H -3.833 -3.357 -0.152; H -2.483 -3.182 -0.942; O -0.760 0.125 6.441; H -1.389 -0.562 6.716; H -0.821 0.801 7.134"}], "notes_on_the_results": {"doubts": ["[In(C₃H₄N₂)(OH)(H₂O)₄]²⁺: In a cluster with outer waters: It has an imaginary wavenumber of 139i cm⁻¹, which was counted as real, so it may not be a minimum."]}, "run_times": ["a search by a learned potential (OrbMol-v2, with a cheap continuum), with single points by B3LYP-D4 in C-PCM water in PySCF, 4 runs (3 to 27 atoms): 18 to 800 s each on 8 vCPUs (AMD EPYC).", "relaxation of the likeliest forms by B3LYP-D4 in C-PCM water, in PySCF, 5 runs (19 to 27 atoms): 99 to 733 s each on 8 vCPUs (AMD EPYC, Intel Xeon).", "a search by a learned potential (OrbMol-v2, with a cheap continuum), with single points and forces by B3LYP-D4 in C-PCM water in PySCF, 3 runs (25 to 27 atoms): 411 to 806 s each on 8 vCPUs (AMD EPYC).", "relaxation of the likeliest forms by B3LYP-D4 in C-PCM water, in PySCF, 2 runs (3 to 8 atoms): 17 to 24 s each on 4 vCPUs (AMD EPYC).", "vibrations by B3LYP-D4 in C-PCM water, in PySCF, 2 runs (3 to 8 atoms): 5 to 60 s each on 4 vCPUs (AMD EPYC).", "def2-TZVPD single points in PySCF, in four functionals in SMD water, and in ωB97M-V also in C-PCM and a vacuum, 13 runs (3 to 27 atoms): 11 to 1,593 s each on 4 vCPUs (AMD EPYC, Intel Xeon).", "vibrations by B3LYP-D4 in C-PCM water, in PySCF, 6 runs (19 to 27 atoms): 238 to 961 s each on 16 vCPUs (AMD EPYC, Intel Xeon).", "a search of outer waters by a learned potential (OrbMol-v2, with a cheap continuum), 9 runs (44 to 63 atoms): 581 to 1,761 s each on 32 vCPUs (AMD EPYC, Intel Xeon).", "relaxation with outer waters by B3LYP-D4 in C-PCM water, in PySCF, 8 runs (44 to 61 atoms): 412 to 1,228 s each on 16 vCPUs (AMD EPYC, Intel Xeon).", "def2-TZVPD single points in PySCF, in three functionals in SMD water, 5 runs (44 to 55 atoms): 518 to 1,727 s each on 16 vCPUs (AMD EPYC).", "def2-TZVPD single points in PySCF, in three functionals in SMD water, 4 runs (60 to 63 atoms): 846 to 1,076 s each on 32 vCPUs (AMD EPYC, Intel Xeon).", "vibrations with outer waters by B3LYP-D4 in C-PCM water, in PySCF, 10 runs (44 to 60 atoms): 1,230 to 2,315 s each on 32 vCPUs (AMD EPYC, Intel Xeon).", "relaxation with outer waters by B3LYP-D4 in C-PCM water, in PySCF (63 atoms): 1,023 s on 32 vCPUs (Intel Xeon)."]}